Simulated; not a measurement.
{"formula": "Ca2Au2Ga", "space_group": "Immm", "property": "Bader charges", "method": {"name": "r²SCAN, with Bader's analysis of the density", "program": "our DFT code", "known_error": "In our tests on over 100 crystals, our DFT code's and VASP's mean charges of an element differed by 0.01 e in the median, and by about 0.3 e at most, in perchlorates, where our DFT code's match a calculation with all the electrons."}, "notes": ["A Bader charge is not an oxidation state: in a salt it's usually smaller, and in an alloy it also counts how the atoms share the space.", "Our own script averages the atoms' charges, and gives any maximum of the density on a bond between two like atoms of a non-metal or metalloid to those atoms.", "Electrons between the atoms, as in an electride, count as an atom's unless the density has a maximum there.", "The values leave out spin–orbit coupling."], "structure": {"cell": {"a": 4.247, "b": 6.099, "c": 8.91}, "sites": [["Ca", "4i", 0, 0, 0.2991], ["Au", "4g", 0, 0.2671, 0], ["Ga", "2b", 0, 0.5, 0.5]], "relaxed_in": "r²SCAN", "starting_structure": "a calculated one from the Alexandria database"}, "values": {"mean_charges_e": {"Ca": 1.4, "Au": -1.27, "Ga": -0.27}, "mean_basin_volumes_Å3": {"Ca": 14.5, "Au": 30.9, "Ga": 24.7}}, "ground_state": {"method": "r²SCAN", "program": "our DFT code", "energy_above_hull_meV_per_atom": 70, "magnetic_order": "none"}, "run_times": {"this_property": ["Our DFT code, r²SCAN single point with Bader charges (5 atoms, 768 k-points): 38 s on 4 vCPUs (Intel Xeon)."]}}